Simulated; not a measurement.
{"formula": "Sr2ZnGa3Al4", "space_group": "P-4m2", "property": "relaxed structure and formation energy", "method": {"name": "r²SCAN", "program": "dft", "known_error": "On alloys and other crystals with few anions or none in our tests, it missed measured formation enthalpies by 0.05 eV per atom and volumes by 1.5% on average. Its competing phases and elements may have used any of our builds. Put on one zero, their energies agreed within 0.13 meV per atom in nine of ten, but about one magnetic run in fifty ended in another state."}, "notes": ["A learned potential took the relaxation's first steps, and DFT finished it. No distortion of lower symmetry was looked for, except any that an order of spins or orbitals brings, so the crystal may be unstable against one.", "The hull is built from a list of measured and predicted phases of these elements, in the same method. Most of those were relaxed by a learned potential and then loosely by DFT, which in a few left the potential's cell as it was.", "The states at the Fermi level are averaged over about 0.1 eV.", "A label such as Ga1 counts that element's sites, in the structure's order.", "Our list of phases has no other structure of this formula, so none was compared."], "values": {"formation_energy_eV_per_atom": -0.392, "energy_above_hull_meV_per_atom": 31, "cohesive_energy_eV_per_atom": 3.19, "band_gap_eV": 0.0, "states_at_fermi_level_per_eV_per_atom": 0.22, "unenhanced_sommerfeld_coefficient_mJ_per_K2_per_mol_of_atoms": 0.52, "density_g_per_cm3": 4.42, "volume_Å3_per_atom": 20.95, "magnetic_order": "none", "dimensions_of_bonding": 3, "is_polar": false, "nearest_neighbours_Å": {"Ga–Al": 2.57, "Zn–Al": 2.61, "Sr–Al": 3.34}, "neighbours": {"Sr": "8 Al (4 at 3.34 and 4 at 3.54 Å), 6 Ga (4 at 3.34 and 2 at 3.48 Å) and 2 Zn at 3.48 Å", "Zn": "4 Al at 2.61 Å, 4 Ga at 3.09 Å and 4 Sr at 3.48 Å [distorted cuboctahedron]", "Ga1": "4 Al at 2.61 Å, 4 Zn at 3.09 Å and 4 Sr at 3.48 Å [distorted cuboctahedron]", "Ga2": "5 Al (1 at 2.57 and 4 at 2.65 Å) and 4 Sr at 3.34 Å", "Al1 and Al2": "4 Ga at 2.65 Å, 4 Al at 3.09 Å and 4 Sr at 3.54 Å [distorted cuboctahedron]", "Al3": "3 Ga (1 at 2.57 and 2 at 2.61 Å), 2 Zn at 2.61 Å and 4 Sr at 3.34 Å"}, "lowest_mixture_of_other_formulas": [{"formula": "SrGa2Al2", "space_group": "I4/mmm", "share_of_atoms": 0.5, "formation_energy_eV_per_atom": -0.433, "structure_is_from": "the Materials Project"}, {"formula": "SrZnGaAl2", "space_group": "I4mm", "share_of_atoms": 0.5, "formation_energy_eV_per_atom": -0.411, "structure_is_from": "OQMD"}], "energy_above_that_mixture_meV_per_atom": 31}, "structure": {"cell": {"a": 4.365, "c": 10.999}, "sites": [["Sr", "2g", 0, 0.5, 0.2465], ["Zn", "1a", 0, 0, 0], ["Ga", "1b", 0.5, 0.5, 0], ["Ga", "2g", 0, 0.5, 0.6366], ["Al", "1c", 0.5, 0.5, 0.5], ["Al", "1d", 0, 0, 0.5], ["Al", "2g", 0, 0.5, 0.8702]], "relaxed_in": "r²SCAN", "before_relaxation": {"source": "a calculated one from the Alexandria database", "space_group": "P-4m2", "cell": {"a": 4.414, "c": 11.015}, "sites": [["Sr", "2g", 0, 0.5, 0.2463], ["Zn", "1a", 0, 0, 0], ["Ga", "1b", 0.5, 0.5, 0], ["Ga", "2g", 0, 0.5, 0.6363], ["Al", "1c", 0.5, 0.5, 0.5], ["Al", "1d", 0, 0, 0.5], ["Al", "2g", 0, 0.5, 0.8708]]}}, "notes_on_the_results": {"notes": ["The formation energy is relative to fcc Sr (ferromagnetic in r²SCAN, unlike the real metal; the moments lower that metal by about 8 meV per Sr atom), hcp Zn, α-Ga and fcc Al.", "No moments survive from a start with parallel spins."]}, "run_times": {"relaxation_and_ground_state": ["The learned potential PET-MAD, first guess at the structure, which DFT may not use (10 atoms): 9 s on 4 vCPUs (AMD EPYC).", "r²SCAN single point, 4 runs (10 atoms): from 14 s (144 k-points, light settings) to 20 s (144 k-points, spin-polarised, light settings) on 4 vCPUs (AMD EPYC), summing to 71 s.", "r²SCAN relaxation, 2 runs (10 atoms): 9 s (196 k-points, 5 steps) and 13 s (384 k-points, 4 steps) on 16 vCPUs (AMD EPYC).", "r²SCAN single point with band energies (10 atoms, 256 k-points, bands at 121 k-points): 8 s on 16 vCPUs (AMD EPYC).", "Together these used 13 vCPU-minutes."]}}